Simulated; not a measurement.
{"formula": "GeS", "space_group": "Fddd", "property": "relaxed structure and formation energy", "method": {"name": "r²SCAN", "program": "dft", "known_error": "On compounds other than oxides and halides in our tests, it missed measured formation enthalpies by 0.06 eV per atom and volumes by 1.6% on average. Its competing phases and elements may have used any of our builds. Put on one zero, their energies agreed within 0.13 meV per atom in nine of ten, but about one magnetic run in fifty ended in another state."}, "notes": ["The hull is built from a list of measured and predicted phases of these elements, in the same method. Most of those were relaxed by a learned potential and then loosely by DFT, which in a few left the potential's cell as it was.", "The formation energy is relative to diamond Ge and orthorhombic S₈."], "values": {"formation_energy_eV_per_atom": -0.163, "energy_above_hull_meV_per_atom": 139, "cohesive_energy_eV_per_atom": 3.58, "band_gap_eV": 0.85, "gap_is_direct": false, "least_direct_gap_eV": 1.01, "density_g_per_cm3": 4.04, "volume_Å3_per_atom": 21.53, "magnetic_order": "none", "dimensions_of_bonding": 3, "is_polar": false, "nearest_neighbours_Å": {"Ge–S": 2.44}, "neighbours": {"Ge": "4 S (2 at 2.44 and 2 at 2.78 Å, the nearest two 91° apart) [GeS₄, with angles of 85, 91, 98 and 175°; 2 more S at 3.23 Å]", "S": "4 Ge (2 at 2.44 and 2 at 2.78 Å, the nearest two 89° apart)"}, "shortest_distances_of_other_pairs_Å": {"Ge–Ge": 3.4}, "lowest_mixture_of_other_formulas": [{"formula": "GeS2", "space_group": "P2_1/c", "share_of_atoms": 0.75, "formation_energy_eV_per_atom": -0.402, "structure_is_from": "the Materials Project"}, {"formula": "Ge", "share_of_atoms": 0.25}], "energy_above_that_mixture_meV_per_atom": 139}, "measured": ["Measured on GeS (orthorhombic layered, Pnma): band gap 1.69 eV (80 K, optical absorption).", "Measured on GeS (Pnma): band gap 1.8 eV (300 K).", "Measured on GeS (B16, Pnma): band gap 1.77 eV.", "Measured on GeS (Pnma): cohesive energy 715 kJ/mol (heats of formation).", "Measured on GeS (Pnma): cohesive energy 3.71 eV per atom (heats of formation).", "Measured on GeS (amorphous): density 3.31 g/cm³ (freshly precipitated powder).", "Measured on GeS (amorphous): density 3.31 g/cm³ (red-brown form, specific gravity).", "Measured on GeS (orthorhombic, Pnma): formation enthalpy -69 kJ/mol.", "Measured on GeS (orthorhombic, Pnma): formation enthalpy -0.358 eV/atom.", "Measured on GeS (Pnma): smallest direct gap 1.59 eV (single crystal, 295 K, photoreflectance).", "Measured on GeS (Pnma): smallest direct gap 1.6 eV (single crystal, room-temperature absorption).", "Measured on GeS (Pnma): smallest direct gap 1.7 eV (single crystal, 20 K, photoreflectance).", "Measured on GeS (Pnma): volume 20.48 Å³/atom (diffraction).", "Measured on GeS (Pnma): volume 20.54 Å³/atom (diffraction)."], "structure": {"origin_choice": 2, "cell": {"a": 7.25, "b": 8.664, "c": 10.967}, "sites": [["Ge", "16e", 0.3596, 0.125, 0.125], ["S", "16f", 0.125, 0.3263, 0.125]], "relaxed_in": "r²SCAN", "before_relaxation": {"source": "a calculated one from the Alexandria database", "space_group": "Fddd", "origin_choice": 2, "cell": {"a": 7.678, "b": 7.901, "c": 10.922}, "sites": [["Ge", "16e", 0.3565, 0.125, 0.125], ["S", "16f", 0.125, 0.3571, 0.125]]}}, "notes_on_the_results": {"notes": ["DFT reaches this structure both by itself and after a learned potential has taken the relaxation's first steps. No distortion of lower symmetry was looked for, except any that an order of spins or orbitals brings, so the crystal may be unstable against one.", "Through its 4 S, Ge shares edges with 3 Ge, and corners with 6 Ge (Ge–S–Ge 98 to 163°).", "Another structure of this formula, a measured one (COD 2107064) in space group Pnma, whose strongest bonds, judged by their lengths, form layers, lies 95 meV per atom below the crystal. That structure has a formation energy of −0.257 eV per atom and 22.2 Å³ per atom, and is listed with 8 atoms in its primitive cell. On its own mesh of k-points, that structure's gap is 1.4 eV in r²SCAN.", "No moments survive from a start with parallel spins.", "The band gap is indirect, from a point near k = (0, 0.8, 0) to a point near k = (0.39, 0.64, 0.01). The least direct gap lies at a point near k = (0, 0.87, 0). Here k is in the reciprocal axes of the conventional cell.", "At its size, the gap in r²SCAN is typically 20 to 40% too narrow, by our tests, and can be under half the real one."]}, "run_times": {"relaxation_and_ground_state": ["The learned potential PET-MAD, first guess at the structure, which DFT may not use (8 atoms): 16 s on 4 vCPUs (AMD EPYC).", "r²SCAN single point, 2 runs (8 atoms, 4×4×4 k-mesh, spin-polarised): 7 to 9 s each on 4 vCPUs (AMD EPYC).", "r²SCAN relaxation, 3 runs (8 atoms): from 7 s (4×4×4 k-mesh, 9 steps) to 18 s (5×5×5 k-mesh, 9 steps) on 4 vCPUs (AMD EPYC), summing to 32 s.", "r²SCAN relaxation (8 atoms, 245 k-points, 6 steps): 8 s on 16 vCPUs (AMD EPYC).", "r²SCAN single point with band energies, 3 runs (8 atoms, 144 k-points): from 11 s (bands at 55 k-points) to 15 s (bands at 139 k-points) on 4 vCPUs (AMD EPYC), summing to 40 s.", "Together these used 9.1 vCPU-minutes."]}}